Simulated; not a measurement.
{"formula": "Sr5NbN4F2", "space_group": "Amm2", "property": "band gap and magnetic moments under pressure", "method": {"name": "r²SCAN, from cells of slightly less and more volume with the shape and atoms relaxed, at 0 K", "program": "dft", "known_error": "In our tests of r²SCAN on nine mostly stiff crystals without moments, the gap's dE/d ln V was on average 1.0 eV from the measured one and its dE/dP 7 meV per GPa, though a soft crystal's error per GPa can be many times that, and those tests say nothing of a magnet's slopes."}, "notes": ["The remaining notes are on the crystal's structure and ground state.", "r²SCAN can choose the wrong magnetic order, or give one to a crystal that really has none."], "caution": "Some of these results are doubtful; see the notes after them.", "structure": {"cell": {"a": 7.379, "b": 10.075, "c": 6.094}, "sites": [["Sr", "2a", 0, 0, 0], ["Sr", "8f", 0.2716, 0.1768, 0.4974], ["Nb", "2b", 0.5, 0, 0.0069], ["N", "4c", 0.2867, 0, 0.1982], ["N", "4e", 0.5, 0.1602, 0.8193], ["F", "4d", 0, 0.2267, 0.7985]], "relaxed_in": "r²SCAN", "starting_structure": "a calculated one from the Alexandria database"}, "values": {"gap_slope_with_pressure_meV_per_GPa": 16.5, "gap_slope_with_log_volume_eV": -1.09, "least_direct_gap_slope_with_log_volume_eV": 0.79, "log_moment_slope_with_log_volume": -0.03, "hydrostatic_bulk_modulus_GPa": 66.3}, "ground_state": {"method": "r²SCAN", "program": "dft", "energy_above_hull_meV_per_atom": 74, "band_gap_eV": 0.12, "magnetic_order": "ferromagnetic", "kind_of_order_is_decided_in_this_method": false}, "notes_on_the_results": {"notes": ["With 1% less and more volume (steps of 0.01 in ln V), and the shape and atoms relaxed, in the same magnetic order, the pressure changes by +0.68 and −0.65 GPa, which is a bulk modulus of 66.3 GPa. Each 1% of volume changes a by 0.32%, b by 0.41% and c by 0.27%.", "The r²SCAN gap changes by +11 meV when squeezed and by −11 meV when stretched, so dE/d ln V is −1.09 eV and dE/dP is 16.5 meV per GPa.", "The least direct gap changes by −8 meV when squeezed and by +8 meV when stretched, so its dE/d ln V is 0.79 eV and its dE/dP is −12.0 meV per GPa.", "The integral of the spin density's size, which is 0.08 μB per atom, changes by +0.03% when squeezed and by −0.03% when stretched, so d ln m/d ln V is −0.03. The net moment doesn't change.", "A slope of under 1 eV in the volume is within the method's error, so even its sign is unsure.", "The remaining notes are on the crystal's structure and ground state.", "The magnetic order is undecided, since a rougher run with opposed spins, which are slight within the atomic spheres, ended near or below parallel spins and wasn't followed up.", "In r²SCAN, a gap as narrow as this crystal's is often half the real one, or less."]}, "run_times": {"this_property": ["r²SCAN relaxation in a fixed cell, 6 runs (12 atoms, 180 k-points, spin-polarised): from 14 s (1 step) to 34 s (5 steps) on 16 vCPUs, summing to 2.6 min.", "r²SCAN single point with band energies, 3 runs (12 atoms, 180 k-points, spin-polarised): from 20 s (bands at 110 k-points) to 46 s (bands at 113 k-points) on 16 vCPUs, summing to 97 s.", "Together these used 67 vCPU-minutes."]}}